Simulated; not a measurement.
{"formula": "Na2CoAuH6", "space_group": "P-3m1", "property": "Mössbauer parameters", "of": {"nucleus": "197Au"}, "method": {"name": "r²SCAN", "program": "dft", "known_error": "Those of linear gold(I) were 11 to 38% too small, and those of square-planar gold(III) up to 1.9 mm/s off, most of all where the measured one is near zero."}, "notes": ["Spin–orbit coupling is left out, which can move the gradients at and beside Au. In our tests it moved some heavy elements' by next to nothing, and Bi's in Bi₂Se₃ by over half.", "The remaining notes are on the crystal's structure and ground state.", "The gap in r²SCAN is typically 20 to 30% too narrow, by our tests.", "With spin–orbit coupling a gap in r²SCAN is usually too narrow, so it needn't be nearer the real one than the gap without.", "r²SCAN puts the magnetic metals Cr, Fe and Co too low in energy beside many of their compounds, so this crystal's energy above the hull may be too high."], "values": {"sites": {"Au": {"isomer_shift_mm_per_s": null, "quadrupole_splitting_mm_per_s": -5.17, "Vzz_1e21_V_per_m2": -48.8, "asymmetry": 0, "Vzz_axis": "along c"}}}, "structure": {"cell": {"a": 5.005, "c": 5.055}, "sites": [["Na", "2d", "1/3", "2/3", 0.187], ["Co", "1a", 0, 0, 0], ["Au", "1b", 0, 0, 0.5], ["H", "6i", 0.1482, 0.8518, 0.833]], "relaxed_in": "r²SCAN", "starting_structure": "a calculated one from the Alexandria database"}, "ground_state": {"method": "r²SCAN", "program": "dft", "energy_above_hull_meV_per_atom": 51, "magnetic_order": "none"}, "notes_on_the_results": {"notes": ["The parameters are for atoms at rest. Velocities are for the γ ray of 77.3 keV. The splitting has the sign of eQVzz, for the ground level's tabulated quadrupole moment Q of +547 mb (Stone, IAEA, INDC(NDS)-0833, 2021).", "At Au the isomer shift comes out as +0.43 mm/s.", "By Löwdin's projections in the DFT code, Au's d orbitals hold 9.74 electrons, and dxy + dx²−y² − (dxz + dyz)/2 − dz² is +0.12, with z along the axis of Vzz. These counts move charge from anions to cations, so they compare only between sites with like neighbours, and to about 0.03 electron. A positive imbalance makes Vzz more positive, but uneven p orbitals, which aren't counted, often outweigh it.", "The isomer shift is against a source in Pt, from the density at the nucleus by a straight line that is fitted to the measured shifts of 12 sites. It misses those by nearly a fifth of their range, so the shift isn't given as a value."]}, "run_times": {"this_property": ["r²SCAN single point with electric field gradients (10 atoms, 486 k-points): 26 s on 4 vCPUs (Intel Xeon).", "r²SCAN single point (10 atoms, 486 k-points): 19 s on 4 vCPUs (Intel Xeon).", "Together these used 3.0 vCPU-minutes."]}}